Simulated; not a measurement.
{"formula": "YFeCoP2", "space_group": "I-4m2", "property": "magnetic moments under pressure", "method": {"name": "r²SCAN, from cells of slightly less and more volume with the shape and atoms relaxed, at 0 K", "program": "dft", "known_error": "In our tests of r²SCAN on three strongly magnetic metals, the net moment's fall with pressure was within 12% of the measured one in two of them, but three times too small in YFe₂, and in 29 crystals whose d ln m/d ln V was 1 or more, another meta-GGA found no magnetic order in half, and typically differed by a factor of two in the rest."}, "notes": ["The remaining notes are on the crystal's structure and ground state.", "r²SCAN puts the magnetic metals Cr, Fe and Co too low in energy beside many of their compounds, so one that has been made can seem unstable, most of all where that element is among its competing phases.", "r²SCAN can give a metal moments that are too large, or that the real one lacks, and can choose the wrong order."], "values": {"log_moment_slope_with_log_volume": 2.81, "hydrostatic_bulk_modulus_GPa": 132}, "structure": {"cell": {"a": 3.843, "c": 9.416}, "sites": [["Y", "2a", 0, 0, 0], ["Fe", "2c", 0, 0.5, 0.25], ["Co", "2d", 0, 0.5, 0.75], ["P", "4e", 0, 0, 0.3675]], "relaxed_in": "r²SCAN", "starting_structure": "a calculated one from the Open Quantum Materials Database"}, "ground_state": {"method": "r²SCAN", "program": "dft", "energy_above_hull_meV_per_atom": 64, "magnetic_order": "antiferromagnetic"}, "notes_on_the_results": {"notes": ["With 2% less and more volume (steps of 0.02 in ln V), and the shape and atoms relaxed, in the same magnetic order, the pressure changes by +2.81 and −2.48 GPa, which is a bulk modulus of 132 GPa. Each 1% of volume changes a by 0.27% and c by 0.46%.", "The integral of the spin density's size, which is 0.42 μB per atom, changes by −5.71% when squeezed and by +5.53% when stretched, so d ln m/d ln V is 2.81."]}, "run_times": {"this_property": ["r²SCAN relaxation in a fixed cell, 7 runs (20 atoms, 392 k-points, spin-polarised): from 38 s (1 step) to 1.8 min (3 steps) on 16 vCPUs, summing to 9.1 min."]}}